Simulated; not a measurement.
{"formula": "Np6PuO12", "space_group": "P-1", "property": "plasma frequency and Fermi velocity", "method": {"name": "r²SCAN+U (U = 1 eV on Np and 1 eV on Pu)", "program": "The DFT code and BoltzTraP2 26.3.1", "known_error": "In our tests on 28 metals, its plasma frequencies missed the measured ones by 13% in the median and were mostly too high, most of all in the magnets Fe and FeSn, at 1.7 and 2.6 times the measured."}, "notes": ["BoltzTraP2 interpolated the bands from 1124 irreducible k-points. The sums over the Fermi surface are at 300 K, without spin–orbit coupling. The plasma frequency is Drude's, unscreened. All electrons are taken to have one mean free path λ, which isn't calculated. Correlations that make electrons heavier are left out.", "In reality an actinide's 5f bands are much changed by spin–orbit coupling and by correlation, which are left out, so these figures are only a rough guide wherever those bands reach the Fermi level.", "These figures depend on the U, and this method can leave a real Mott insulator metallic.", "These are the figures of the magnetic order that is given, and can change much with that order.", "The remaining notes are on the crystal's structure and ground state.", "The ground state's moments on neptunium and plutonium are the spins alone, without the orbital moments that spin–orbit coupling brings. The real moments on neptunium and plutonium, and their order, may be quite different, or they may vanish.", "r²SCAN+U can choose the wrong magnetic order, or give one to a crystal that really has none.", "With a U, an order of the f orbitals can distort a crystal far more than it really does."], "caution": "The crystal's structure or ground state is in some doubt; see the notes after the results.", "structure": {"cell": {"a": 6.732, "b": 6.779, "c": 6.8, "alpha": 100.06, "beta": 100.55, "gamma": 99.3}, "sites": [["Np", "2i", 0.1391, 0.3047, 0.6005], ["Np", "2i", 0.2979, 0.6024, 0.1366], ["Np", "2i", 0.398, 0.8617, 0.7008], ["Pu", "1a", 0, 0, 0], ["O", "2i", 0.0643, 0.321, 0.917], ["O", "2i", 0.0699, 0.9264, 0.6689], ["O", "2i", 0.1692, 0.5685, 0.428], ["O", "2i", 0.3257, 0.9204, 0.0629], ["O", "2i", 0.4025, 0.553, 0.8162], ["O", "2i", 0.4277, 0.1796, 0.5765]], "relaxed_in": "r²SCAN+U (U = 1 eV on Np and 1 eV on Pu)", "starting_structure": "a calculated one from the Alexandria database"}, "values": {"plasma_frequency_eV": 0.5, "rms_fermi_velocity_1e5_m_per_s": 0.53, "resistivity_times_mean_free_path_1e-16_ohm_m2": 111, "lowest_plasma_frequency_eV": 0.25, "highest_plasma_frequency_eV": 0.77, "resistivity_times_mean_free_path_along_best_axis_1e-16_ohm_m2": 52.0, "resistivity_times_mean_free_path_along_worst_axis_1e-16_ohm_m2": 338, "spin_polarisation_of_current_percent": 100}, "ground_state": {"method": "r²SCAN+U", "program": "dft", "energy_above_hull_meV_per_atom": 14, "magnetic_order": "ferromagnetic", "kind_of_order_is_decided_in_this_method": false}, "notes_on_the_results": {"notes": ["The plasma frequency is 0.77 eV at 15° from the normal to the ab plane, 0.32 at 12° from b and 0.25 at 9° from the normal to the bc plane, with a root mean square of 0.50.", "The resistivity times λ is 52.0 × 10⁻¹⁶ Ω m² at 14° from the normal to the ab plane, 203 at 10° from b and 338 at 8° from the normal to the bc plane, with a harmonic mean of 111.", "The mean plasma frequency is 0.50 eV for the majority spin and 0.00 eV for the minority spin, which add in squares. In these sums the two spins have 0.54 and 0.00 states per eV and atom. With one relaxation time, the current's spin polarisation is 100%, in favour of the majority spin.", "The remaining notes are on the crystal's structure and ground state.", "The crystal's relaxation began in space group R-3 with 19 atoms in the primitive cell, and didn't keep that symmetry.", "The magnetic order is undecided, since the lowest states are too close to rank with confidence.", "The ground state's Fermi level lies about 0.1 eV below a gap of about 0.5 eV, with 1 hole between them for every 19 atoms.", "The crystal comes out as a metal with its U, which suits insulators: a U favours moments, and an order of charges or orbitals that would open a gap can be missed."]}, "run_times": {"this_property": ["r²SCAN+U single point with band energies, 7 runs (19 atoms, 360 k-points, spin-polarised): from 8.8 min (bands at 375 k-points) to 33 min (bands at 374 k-points) on 16 vCPUs (Intel Xeon), summing to 1.7 h.", "BoltzTraP2, band interpolation and Boltzmann transport, 3 runs (19 atoms, 9 bands): from 4 s (141 irreducible k-points) to 7 s (1,124 irreducible k-points) on 4 vCPUs, summing to 15 s.", "Together these used 28 vCPU-hours."]}}